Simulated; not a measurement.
{"series": "Loss of an alkene from NiPr2 in M(NiPr2)2, in the gas", "what_changes": "the central atom, M", "about": "These values are gathered from the members' own records, and the series may have further members that aren't given here. A pair of members is compared in the methods that have both. The methods disagree on it if two put it in opposite orders, each by more than any stated margin, and it's otherwise too close to tell if one is within that margin. Signs are counted likewise. A percentage is null where the mean size is within the margin. Agreement between methods doesn't show that they're right.", "quantities": [{"quantity": "the reaction's enthalpy at 298 K, in kJ/mol", "methods_and_checks": ["Single points, in Gaussian bases, on PBE0-D3(BJ) structures, with shared vibrational and spin–orbit terms. CCSD(T) is in a triple-zeta basis, with MP2's correction to quadruple zeta. A member may never have been made. The check that follows covers only the members that are marked as within it. On 16 measured enthalpies of reductive elimination (of H2, CH4, SiH4 or a halogen, mostly from groups 13 and 14), ωB97M-V is off by a mean of 11 kJ/mol (3.7%), and passes the marks that were set beforehand."], "members": [{"member": "Mg(NiPr2)2", "ωB97M-V": 78.0, "PBE0-D3(BJ)": 89.1, "r²SCAN-D4": 80.5, "ωB97M(2)": 80.7, "CCSD(T)": 77.3}, {"member": "Zn(NiPr2)2", "ωB97M-V": 77.0, "PBE0-D3(BJ)": 85.5, "r²SCAN-D4": 78.8, "ωB97M(2)": 80.6, "CCSD(T)": 79.2}, {"member": "Se(NiPr2)2", "ωB97M-V": 58.7, "PBE0-D3(BJ)": 66.3, "r²SCAN-D4": 57.7, "ωB97M(2)": 60.6, "CCSD(T)": 56.8}, {"member": "Te(NiPr2)2", "ωB97M-V": 62.9, "PBE0-D3(BJ)": 70.6, "r²SCAN-D4": 61.3, "ωB97M(2)": 65.2, "CCSD(T)": 61.3}], "agreement": {"margin": 4.0, "all methods": {"on_each_member's_sign": {"agree": 4, "disagree": 0}, "on_each_pair's_order": {"agree": 4, "disagree": 0, "too_close_to_tell": 2}}, "PBE0-D3(BJ) against ωB97M-V": {"on_each_member's_sign": {"agree": 4, "disagree": 0}, "on_each_pair's_order": {"agree": 5, "disagree": 0, "too_close_to_tell": 1}, "mean_difference": 8.72, "mean_absolute_difference_as_percent_of_the_mean_size": 12.6, "mean_absolute_difference_in_changes_between_members_as_percent_of_their_mean_size": 15.7}, "r²SCAN-D4 against ωB97M-V": {"on_each_member's_sign": {"agree": 4, "disagree": 0}, "on_each_pair's_order": {"agree": 4, "disagree": 0, "too_close_to_tell": 2}, "mean_difference": 0.425, "mean_absolute_difference_as_percent_of_the_mean_size": 2.5, "mean_absolute_difference_in_changes_between_members_as_percent_of_their_mean_size": 21.0}, "ωB97M(2) against ωB97M-V": {"on_each_member's_sign": {"agree": 4, "disagree": 0}, "on_each_pair's_order": {"agree": 5, "disagree": 0, "too_close_to_tell": 1}, "mean_difference": 2.62, "mean_absolute_difference_as_percent_of_the_mean_size": 3.8, "mean_absolute_difference_in_changes_between_members_as_percent_of_their_mean_size": 7.6}, "CCSD(T) against ωB97M-V": {"on_each_member's_sign": {"agree": 4, "disagree": 0}, "on_each_pair's_order": {"agree": 5, "disagree": 0, "too_close_to_tell": 1}, "mean_difference": -0.5, "mean_absolute_difference_as_percent_of_the_mean_size": 2.3, "mean_absolute_difference_in_changes_between_members_as_percent_of_their_mean_size": 18.3}}}, {"quantity": "the saddle point's enthalpy over the separate reactants at 298 K, in kJ/mol", "methods_and_checks": ["Single points, in Gaussian bases, on PBE0-D3(BJ) structures, with shared vibrational and spin–orbit terms. CCSD(T) is in a triple-zeta basis, with MP2's correction to quadruple zeta. A member may never have been made. The check that follows covers only the members that are marked as within it. A check on 9 measured activation energies (of β-hydride elimination from alkyls of B, Al and Ga, and of the decay of SiH4, Si2H6 and GeH4) missed its marks, as only 5 gave a saddle in PBE0. With ωB97M-V added for such saddles, 9 of the same cases give one, and ωB97M-V is off by a mean of 10 kJ/mol (6.3%), and most on Si2H6, whose saddle lies under its products. Its changes between like molecules are 83% off, and too few are clear for a verdict."], "members": [{"member": "Zn(NiPr2)2", "ωB97M-V": 257.6, "PBE0-D3(BJ)": 249.9, "r²SCAN-D4": 246.4, "ωB97M(2)": 259.7, "CCSD(T)": 255.3}, {"member": "Se(NiPr2)2", "ωB97M-V": 268.5, "PBE0-D3(BJ)": 257.6, "r²SCAN-D4": 245.1, "ωB97M(2)": 267.1, "CCSD(T)": 262.4}, {"member": "Te(NiPr2)2", "ωB97M-V": 267.3, "PBE0-D3(BJ)": 251.4, "r²SCAN-D4": 236.6, "ωB97M(2)": 265.0, "CCSD(T)": 258.2}], "agreement": {"margin": 4.0, "all methods": {"on_each_member's_sign": {"agree": 3, "disagree": 0}, "on_each_pair's_order": {"agree": 0, "disagree": 1, "too_close_to_tell": 2}}, "PBE0-D3(BJ) against ωB97M-V": {"on_each_member's_sign": {"agree": 3, "disagree": 0}, "on_each_pair's_order": {"agree": 1, "disagree": 0, "too_close_to_tell": 2}, "mean_difference": -11.5, "mean_absolute_difference_as_percent_of_the_mean_size": 4.3, "mean_absolute_difference_in_changes_between_members_as_percent_of_their_mean_size": 75.2}, "r²SCAN-D4 against ωB97M-V": {"on_each_member's_sign": {"agree": 3, "disagree": 0}, "on_each_pair's_order": {"agree": 0, "disagree": 1, "too_close_to_tell": 2}, "mean_difference": -21.8, "mean_absolute_difference_as_percent_of_the_mean_size": 8.2, "mean_absolute_difference_in_changes_between_members_as_percent_of_their_mean_size": 178.9}, "ωB97M(2) against ωB97M-V": {"on_each_member's_sign": {"agree": 3, "disagree": 0}, "on_each_pair's_order": {"agree": 2, "disagree": 0, "too_close_to_tell": 1}, "mean_difference": -0.533, "mean_absolute_difference_as_percent_of_the_mean_size": 0.7, "mean_absolute_difference_in_changes_between_members_as_percent_of_their_mean_size": 40.4}, "CCSD(T) against ωB97M-V": {"on_each_member's_sign": {"agree": 3, "disagree": 0}, "on_each_pair's_order": {"agree": 1, "disagree": 0, "too_close_to_tell": 2}, "mean_difference": -5.83, "mean_absolute_difference_as_percent_of_the_mean_size": 2.2, "mean_absolute_difference_in_changes_between_members_as_percent_of_their_mean_size": 62.4}}}]}